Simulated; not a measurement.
{"material": "amorphous SiO₂/largely crystalline HfO₂ with an oxide layer of 75% Sr and 25% Eu", "family": "dipole layers between amorphous silica and largely crystalline hafnia", "design": {"dopant": "Eu", "codopant": "Sr", "share": 75}, "added_cations_1e14_per_cm2": {"Eu": 1.81, "Sr": 5.44}, "method": "Learned potentials made this structure. NEP89 quenched the two films, and PET-MAD relaxed them, and then, with every mass set to 25 u, melted the middle of the stack at 5000 K, held it at 3200 K for 4.5 ps, cooled it to 1400 K in 9 ps and then to 100 K, and relaxed it. r²SCAN in VASP at 420 eV (PAW, Γ point, dipole correction) then relaxed it for up to 12 steps, towards 0.12 eV/Å. Atoms tagged 0 stayed where the potentials put them, and those tagged 2 moved as one body. A threshold shift is the vacuum step of a blank, which is the same stack with a layer of HfO₂, less this stack's. The learned potential is poor for open 4f shells, so it melted Y in place of Eu, and only the DFT relaxation tells the two apart. There Eu is trivalent, with its 4f electrons held in the core, so their levels are left out of the gap. Our DFT code has no PAW file of Eu, Gd or Yb with 4f in the core, so VASP calculated these cells. The undoped ones are our DFT code's.", "check_against_measurements": "This method missed its check: for six elements, differences between mean shifts were 0.32 V off, where 0.25 was allowed and predicting no change gives 0.44. That supports a large change's direction, and not its size. The other quantities are unchecked. No measured shift was compared for Eu. Measured with Sr alone, in other stacks: the most negative of five caps of unknown dose (Kirsch et al., Applied Physics Letters, 2008), whose shifts were 0.25 to 0.6 V in size (Sivasubramani et al., VLSI Symposium 2007).", "limits": "There is no silicon channel, gate metal or fixed charge, and the layer was put at the interface by hand. The potentials have no explicit long-range electrostatics. PET-MAD's energies favour large dipoles more than r²SCAN's do, so it probably exaggerates differences between layers. The slab's free faces can set its gap. The melt's height is fixed by an assumed volume for each oxide, which the added thickness mostly repeats.", "note": "This is one small glass. Its step scatters from glass to glass by 0.6 to 1.2 V, depending on the layer, so only the mean of many is a prediction. A state's shares are of its weight inside VASP's PAW spheres, and another division would give other shares.", "zero_of_the_shifts": "The blank only adds HfO₂ to HfO₂, which should shift nothing, yet its vacuum step lies 0.26 ± 0.05 V from that of the stack with no layer, for an unknown cause. So the zero of these shifts is unsure by about that much, and those from the blank were mostly more negative than the measured ones.", "threshold_shift_of_all_cells_V": {"mean": -1.008, "standard_error": 0.083, "cells": 128, "mean_from_the_stack_with_no_layer": -0.743}, "r2SCAN": {"vacuum_step_hafnia_less_silica_eV": 1.262, "slab_gap_eV": 2.71, "highest_filled_state_shares": {"O": 0.91, "Si": 0.0, "Hf": 0.07, "Sr": 0.0, "Eu": 0.02}, "lowest_empty_state_shares": {"O": 0.65, "Si": 0.33, "Hf": 0.0, "Sr": 0.02, "Eu": 0.0}, "threshold_shift_V": -2.552, "largest_force_left_eV_per_angstrom": 0.665, "dopants": {"Eu": {"effective_coordination_number": 6.18, "oxygen_bond_angstrom": 2.383, "share_of_its_oxygens_on_Si": 0.31, "share_of_its_oxygens_on_Hf": 0.92}, "Sr": {"effective_coordination_number": 5.77, "oxygen_bond_angstrom": 2.545, "share_of_its_oxygens_on_Si": 0.54, "share_of_its_oxygens_on_Hf": 0.62}}, "Si_O_Si_bridges": 42, "oxygens_on_one_Si": 11, "O_O_bonds": 0}, "structure_from_the_learned_potentials": {"cell_angstrom": [10.5, 10.5, 29.0], "elements": "O Si O Si O O O Si Si Si Si O O O O O O O Si O O O O O O O O Si Si O O O Si Si Si Si O O O O O Si O Si Si O O Si O O O Si Si Si O O Si O O O O O O O O O O Si Si O O Si O O O Hf Hf O O O O Hf Hf O O Hf O O O Hf Hf O Hf O O O O O O Hf Hf Hf O Hf Hf O O O O O O O O O Hf Hf Hf O O O O Hf Hf O O O Hf O O Hf O Hf Hf O Hf O O O O Hf O O O O O O O O O O Sr Sr Sr Sr Sr Eu Eu O O Sr O", "tags": "00011100100010000111001100100010110000110000111000011111110011111011111012211122112222122111112111222211121111111112222122222211112121212212222211111111111111111", "positions_angstrom": [[5.39, 8.342, 5.738], [2.246, 3.444, 5.821], [2.34, 6.485, 7.806], [1.92, 8.48, 11.443], [9.054, 5.025, 10.617], [5.601, 9.353, 12.792], [1.194, 2.421, 5.104], [0.856, 8.887, 6.32], [7.641, 4.607, 9.973], [4.861, 2.137, 6.436], [2.404, 6.354, 6.176], [0.125, 1.775, 7.429], [9.716, 10.23, 10.279], [1.341, 10.381, 5.882], [5.27, 7.155, 8.053], [6.27, 3.005, 6.448], [5.158, 4.375, 8.296], [6.663, 5.699, 10.676], [5.804, 3.067, 13.668], [7.63, 6.774, 13.066], [3.773, 2.955, 5.529], [7.704, 4.504, 8.332], [0.527, 1.172, 12.109], [5.349, 0.156, 15.343], [3.962, 6.274, 5.808], [1.108, 8.76, 7.917], [2.444, 7.668, 10.116], [6.443, 4.4, 7.301], [5.823, 9.786, 6.351], [7.312, 9.922, 5.762], [7.31, 0.559, 10.35], [1.628, 7.661, 5.581], [6.486, 5.919, 12.312], [7.256, 1.903, 11.326], [0.986, 2.712, 8.409], [5.941, 8.342, 8.909], [6.418, 5.698, 6.309], [5.719, 9.681, 7.98], [1.784, 9.95, 10.747], [0.633, 7.986, 12.208], [4.353, 1.982, 7.987], [0.433, 1.247, 5.925], [5.031, 0.62, 5.878], [8.786, 10.09, 6.315], [0.64, 0.537, 10.621], [5.146, 8.45, 10.326], [3.25, 8.533, 12.353], [1.553, 7.498, 8.819], [9.752, 8.802, 6.052], [9.444, 0.815, 5.463], [1.853, 4.984, 5.486], [5.779, 9.398, 14.417], [0.111, 5.171, 10.1], [4.771, 8.267, 11.899], [4.235, 3.196, 14.02], [6.669, 2.706, 14.99], [9.881, 1.879, 13.118], [3.723, 3.217, 10.391], [0.121, 3.906, 9.056], [8.699, 10.322, 7.93], [7.536, 8.587, 9.413], [5.087, 6.753, 12.395], [6.108, 1.91, 12.469], [0.248, 6.6, 9.291], [1.27, 1.684, 9.648], [2.088, 3.343, 7.42], [1.079, 4.988, 11.339], [8.281, 10.073, 9.456], [4.392, 3.193, 9.031], [6.995, 3.134, 10.294], [8.679, 2.146, 12.02], [5.295, 6.881, 6.451], [6.113, 0.595, 20.26], [7.796, 0.546, 23.892], [7.468, 9.296, 22.079], [4.873, 5.339, 19.673], [7.454, 4.412, 17.367], [1.242, 7.621, 20.253], [10.237, 0.551, 23.841], [4.94, 9.303, 21.882], [2.701, 0.026, 16.083], [1.979, 7.369, 18.35], [1.106, 4.046, 22.368], [2.546, 4.045, 23.894], [4.987, 7.551, 23.841], [8.942, 5.797, 23.468], [7.805, 5.918, 18.621], [7.796, 4.046, 23.896], [2.219, 2.296, 22.08], [8.779, 1.552, 18.78], [7.793, 7.356, 15.294], [7.029, 2.062, 18.014], [7.618, 8.047, 18.795], [3.787, 3.748, 19.966], [2.546, 0.546, 23.894], [9.111, 3.627, 18.876], [5.422, 4.132, 17.93], [3.949, 1.291, 18.766], [7.468, 2.298, 22.08], [3.691, 5.796, 23.469], [3.692, 9.295, 23.467], [6.356, 4.048, 22.369], [0.503, 5.829, 18.114], [9.817, 5.425, 19.736], [10.422, 9.25, 19.787], [2.218, 9.296, 22.079], [3.646, 6.219, 18.422], [5.846, 9.262, 18.01], [5.96, 7.671, 20.12], [0.854, 4.182, 20.285], [8.213, 8.259, 16.966], [9.122, 4.277, 16.186], [6.778, 5.768, 16.021], [8.59, 10.028, 19.298], [5.416, 2.394, 19.53], [1.105, 0.547, 22.368], [8.942, 2.297, 23.469], [10.237, 4.052, 23.838], [10.191, 2.304, 21.884], [9.192, 7.507, 19.913], [7.797, 7.546, 23.893], [1.106, 7.547, 22.366], [8.942, 9.296, 23.468], [2.546, 7.545, 23.892], [10.19, 9.306, 21.882], [10.19, 5.805, 21.882], [4.916, 9.504, 19.724], [1.596, 2.86, 17.455], [0.587, 8.825, 17.992], [3.974, 9.25, 16.701], [2.218, 5.795, 22.079], [0.53, 4.334, 16.709], [6.356, 7.547, 22.368], [0.825, 0.573, 20.142], [6.355, 0.546, 22.367], [9.372, 1.044, 17.061], [7.469, 5.796, 22.082], [10.237, 7.552, 23.838], [3.296, 9.011, 18.709], [3.691, 2.296, 23.47], [4.941, 2.302, 21.885], [4.986, 4.051, 23.84], [4.987, 0.548, 23.84], [4.94, 5.805, 21.884], [0.11, 3.169, 13.661], [6.318, 4.476, 13.001], [7.408, 9.34, 14.572], [1.685, 5.027, 15.338], [5.171, 8.112, 15.21], [9.628, 7.601, 14.703], [4.14, 5.832, 15.858], [3.718, 2.134, 16.27], [0.435, 9.613, 15.838], [2.34, 3.226, 12.391], [0.03, 5.691, 13.511], [7.648, 0.932, 15.696], [2.032, 2.416, 19.522], [9.359, 0.726, 14.136], [6.395, 4.064, 20.304], [8.975, 8.908, 12.65], [2.691, 7.761, 16.434]]}, "structure_after_r2SCAN": {"cell_angstrom": [10.5, 10.5, 29.0], "elements": "O Si O Si O O O Si Si Si Si O O O O O O O Si O O O O O O O O Si Si O O O Si Si Si Si O O O O O Si O Si Si O O Si O O O Si Si Si O O Si O O O O O O O O O O Si Si O O Si O O O Hf Hf O O O O Hf Hf O O Hf O O O Hf Hf O Hf O O O O O O Hf Hf Hf O Hf Hf O O O O O O O O O Hf Hf Hf O O O O Hf Hf O O O Hf O O Hf O Hf Hf O Hf O O O O Hf O O O O O O O O O O Sr Sr Sr Sr Sr Eu Eu O O Sr O", "tags": "00011100100010000111001100100010110000110000111000011111110011111011111012211122112222122111112111222211121111111112222122222211112121212212222211111111111111111", "positions_angstrom": [[5.39, 8.342, 5.738], [2.246, 3.444, 5.821], [2.34, 6.485, 7.806], [1.976, 8.502, 11.448], [9.063, 5.051, 10.608], [5.598, 9.418, 12.552], [1.194, 2.421, 5.104], [0.856, 8.887, 6.32], [7.663, 4.581, 9.959], [4.861, 2.137, 6.436], [2.404, 6.354, 6.176], [0.125, 1.775, 7.429], [9.866, 10.25, 10.216], [1.341, 10.381, 5.882], [5.27, 7.155, 8.053], [6.27, 3.005, 6.448], [5.158, 4.375, 8.296], [6.63, 5.68, 10.538], [6.142, 3.164, 13.675], [7.695, 6.896, 12.756], [3.773, 2.955, 5.529], [7.704, 4.504, 8.332], [0.699, 1.297, 12.069], [5.526, 0.249, 15.086], [3.962, 6.274, 5.808], [1.108, 8.76, 7.917], [2.434, 7.677, 10.11], [6.443, 4.4, 7.301], [5.823, 9.786, 6.351], [7.312, 9.922, 5.762], [7.477, 0.535, 10.454], [1.628, 7.661, 5.581], [6.564, 5.917, 12.18], [7.43, 1.901, 11.401], [0.986, 2.712, 8.409], [5.941, 8.342, 8.909], [6.418, 5.698, 6.309], [5.719, 9.681, 7.98], [1.938, 9.997, 10.79], [0.665, 8.099, 12.213], [4.353, 1.982, 7.987], [0.433, 1.247, 5.925], [5.031, 0.62, 5.878], [8.786, 10.09, 6.315], [0.784, 0.571, 10.623], [5.099, 8.354, 10.278], [3.287, 8.415, 12.366], [1.553, 7.498, 8.819], [9.752, 8.802, 6.052], [9.444, 0.815, 5.463], [1.853, 4.984, 5.486], [5.912, 9.515, 14.149], [0.12, 5.18, 10.082], [4.799, 8.197, 11.867], [4.582, 3.476, 13.952], [6.999, 2.808, 15.015], [10.04, 1.774, 13.187], [3.65, 3.289, 10.368], [0.121, 3.906, 9.056], [8.699, 10.322, 7.93], [7.543, 8.622, 9.435], [5.125, 6.671, 12.375], [6.308, 1.906, 12.554], [0.237, 6.605, 9.264], [1.364, 1.668, 9.58], [2.088, 3.343, 7.42], [1.071, 5.015, 11.323], [8.37, 10.078, 9.475], [4.315, 3.224, 9.008], [7.176, 3.074, 10.31], [8.848, 2.17, 12.11], [5.295, 6.881, 6.451], [6.196, 0.61, 19.77], [7.817, 0.571, 23.32], [7.488, 9.321, 21.507], [5.178, 5.476, 18.989], [7.459, 4.367, 16.72], [1.154, 7.514, 19.66], [10.257, 0.576, 23.269], [4.96, 9.327, 21.311], [2.871, 0.02, 15.557], [2.066, 7.31, 17.813], [1.126, 4.071, 21.796], [2.566, 4.069, 23.322], [5.007, 7.575, 23.269], [8.962, 5.821, 22.896], [6.972, 6.144, 17.873], [7.816, 4.071, 23.324], [2.239, 2.321, 21.508], [9.114, 1.785, 18.678], [7.766, 7.406, 15.016], [7.276, 2.072, 17.785], [7.441, 8.102, 18.333], [3.998, 3.842, 19.306], [2.566, 0.57, 23.322], [9.021, 3.998, 18.427], [5.507, 3.945, 17.316], [4.084, 1.144, 18.418], [7.489, 2.322, 21.508], [3.711, 5.82, 22.897], [3.712, 9.319, 22.896], [6.376, 4.072, 21.797], [0.733, 5.732, 17.476], [10.113, 5.517, 19.165], [10.39, 9.247, 19.155], [2.238, 9.321, 21.507], [3.776, 6.25, 17.837], [5.831, 9.39, 17.583], [5.897, 7.736, 19.657], [0.963, 4.153, 19.732], [8.114, 8.573, 16.532], [9.224, 4.689, 15.705], [6.752, 5.664, 15.303], [8.657, 10.191, 18.706], [5.58, 2.455, 19.042], [1.125, 0.571, 21.796], [8.962, 2.321, 22.897], [10.257, 4.076, 23.266], [10.211, 2.328, 21.312], [9.131, 7.467, 19.141], [7.817, 7.571, 23.321], [1.126, 7.571, 21.794], [8.962, 9.321, 22.896], [2.566, 7.569, 23.32], [10.21, 9.33, 21.31], [10.21, 5.83, 21.31], [4.825, 9.71, 19.253], [1.906, 2.93, 16.872], [0.663, 8.805, 17.418], [4.043, 9.23, 16.291], [2.239, 5.819, 21.507], [0.672, 4.167, 16.014], [6.376, 7.571, 21.796], [0.683, 0.658, 19.55], [6.375, 0.57, 21.795], [9.709, 1.569, 16.924], [7.489, 5.82, 21.51], [10.257, 7.576, 23.266], [3.297, 8.969, 18.218], [3.711, 2.32, 22.898], [4.961, 2.327, 21.313], [5.006, 4.075, 23.268], [5.007, 0.572, 23.268], [4.96, 5.83, 21.312], [0.204, 3.037, 13.888], [6.752, 4.432, 12.796], [7.512, 9.386, 14.209], [1.803, 4.97, 14.688], [5.354, 8.177, 14.912], [9.589, 7.571, 14.449], [4.202, 5.79, 15.361], [4.004, 2.1, 15.956], [0.822, 9.259, 15.118], [2.458, 3.49, 12.585], [-0.388, 5.573, 13.303], [7.89, 0.626, 15.919], [2.251, 2.45, 18.969], [9.594, 0.519, 14.066], [6.522, 4.087, 19.764], [8.974, 8.963, 12.416], [2.76, 7.754, 15.9]]}, "run_times": ["melt and quench of 2 cells with the learned potential PET-MAD, 64 runs (161 atoms): 1,931 to 5,747 s each on 4 vCPUs (AMD EPYC, Intel Xeon).", "r²SCAN relaxation in VASP, 128 runs (161 atoms): 1,063 to 5,224 s each on 16 vCPUs (AMD EPYC, Intel Xeon).", "HSE06 single point in VASP, 4 runs (161 atoms): 1,303 to 2,457 s each on 16 vCPUs (AMD EPYC, Intel Xeon)."]}